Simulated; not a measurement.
{"formula": "KMnPuBr6", "space_group": "P-31c", "property": "effective masses", "method": {"name": "r²SCAN+U+rVV10 without spin–orbit coupling or phonons, as the bare bands' conductivity masses, averaged over each edge's carriers at 300 K", "program": "The DFT code and BoltzTraP2 26.3.1"}, "notes": ["A carrier's mass is the harmonic mean over directions.", "The distance to the next band is the least at one k-point, among the states within 0.1 eV of the edge.", "The masses are averaged over magnetic domains.", "The moments are held in their order, which a real crystal may have lost at 300 K. Another order, even of nearly the same energy, can halve or double a heavy mass.", "Values are capped at 50 mₑ. A heavier mass is only rough, and the interpolation's noise can make it far too light.", "These masses can depend strongly on the U, and with the same U two codes differed by a quarter in one of our tests. Real carriers in such a crystal may hop as small polarons, which are left out.", "In reality an actinide's 5f bands are much changed by spin–orbit coupling and by correlation, which are left out, so the figures for any edge that is made of them are only a rough guide.", "The remaining notes are on the crystal's structure and ground state.", "A partly filled 5f shell has several states in r²SCAN, and a calculation can end in one that is up to 0.1 eV per atom above the lowest, with another gap and another ranking of the magnetic orders.", "r²SCAN puts the filled 5f levels of plutonium too high and the empty ones too low, so the real gap may be much wider than r²SCAN's, as it was by 1.5 to 2 eV in our tests of three dioxides.", "With spin–orbit coupling a gap in r²SCAN+U+rVV10 is usually too narrow, so it needn't be nearer the real one than the gap without.", "r²SCAN+U+rVV10 can choose the wrong magnetic order, or give one to a crystal that really has none."], "caution": "Some of these results are doubtful; see the notes after them.", "values": {"electron_mass_mₑ": "over 50", "electron_masses_by_direction_mₑ": {"in the ab plane": "over 50", "along c": "over 50"}, "electron_density_of_states_mass_mₑ": 20, "effective_density_of_conduction_states_at_300_K_per_cm3": 2.2e+21, "conduction_bottom_at": "M", "distance_to_the_next_conduction_band_of_its_spin_eV": 0.08, "hole_mass_mₑ": "over 50", "hole_masses_by_direction_mₑ": {"in the ab plane": "over 50", "along c": "over 50"}, "hole_density_of_states_mass_mₑ": 23, "effective_density_of_valence_states_at_300_K_per_cm3": 2.9e+21, "valence_top_at": "M", "distance_to_the_next_valence_band_of_its_spin_eV": 0.06}, "structure": {"cell": {"a": 7.208, "c": 13.679}, "sites": [["K", "2b", 0, 0, 0], ["Mn", "2c", "1/3", "2/3", 0.25], ["Pu", "2d", "2/3", "1/3", 0.25], ["Br", "12i", 0.0187, 0.3759, 0.1342]], "relaxed_in": "r²SCAN+U+rVV10 (U = 1.7 eV on Mn)", "starting_structure": "a calculated one from the Alexandria database"}, "ground_state": {"method": "r²SCAN+U+rVV10", "program": "dft", "energy_above_hull_meV_per_atom": 44, "magnetic_order": "antiferromagnetic"}, "notes_on_the_results": {"notes": ["Electrons, whose edge lies at M: 110 mₑ in the ab plane and 8100 along c, with a harmonic mean of 170. Their density-of-states mass, with all bands and valleys, is 20.0 mₑ. At the edge's own wavevector, the next band of its spin lies 0.10 eV higher. Among the states within 0.1 eV of the edge, that vertical distance falls to about 0.08 eV.", "The valence band comes within 0.02 eV of its top at M too.", "Holes, whose edge lies at M: 1400 mₑ in the ab plane and over 100000 along c, with a harmonic mean of 2100. Their band comes within 0.02 eV of that edge at M, where the gap counts as direct. Their density-of-states mass, with all bands and valleys, is 23.5 mₑ. At the edge's own wavevector, the next band of its spin lies 0.10 eV lower. Among the states within 0.1 eV of the edge, that vertical distance falls to about 0.06 eV.", "HSE06 puts the valence top at Γ, so the holes' masses may differ from these.", "The gap of these bands, 1.12 eV, is well under HSE06's, 3.39, so their edges may be other states than the real ones, or have other shapes.", "The remaining notes are on the crystal's structure and ground state.", "The ground state's moments on plutonium are the spins alone, without the orbital moments that spin–orbit coupling brings. The real moments on plutonium, and their order, may be quite different, or they may vanish.", "A distortion to a lower symmetry strains the crystal by up to 0.6% and shifts atoms by up to 0.02 Å, which is averaged out in the structure that is given."], "on_the_method": {"known_error": "We have no test on magnets or on bands as narrow as its electrons' and holes', whose masses depend strongly on the functional and the U, and whose real carriers often hop as small polarons."}}, "run_times": {"this_property": ["r²SCAN+U+rVV10 single point with band energies, 5 runs (18 atoms, 75 k-points, spin-polarised): from 2.0 min (bands at 34 k-points) to 15 min (bands at 320 k-points) on 16 vCPUs, summing to 30 min.", "BoltzTraP2, band interpolation and Boltzmann transport (18 atoms, 10 bands, 34 irreducible k-points): 3 s on 4 vCPUs (AMD EPYC).", "Together these used 8.0 vCPU-hours."]}}